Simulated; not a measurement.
{"formula": "AgAlTeS", "space_group": "Cc", "property": "effective masses", "method": {"name": "r²SCAN+rVV10 without spin–orbit coupling or phonons, as the bare bands' conductivity masses, averaged over each edge's carriers at 300 K", "program": "The DFT code and BoltzTraP2 26.3.1", "known_error": "In our tests against HSE06 with spin–orbit coupling, r²SCAN's mean masses were 8% off for the electrons of 12 semiconductors and 13% off for the holes of nine, which were mostly too light."}, "notes": ["A carrier's mass is the harmonic mean over directions.", "The distance to the next band is the least at one k-point, among the states within 0.1 eV of the edge.", "Spin–orbit coupling on its heavy atoms can change the masses markedly.", "The remaining notes are on the crystal's structure and ground state.", "r²SCAN+rVV10 puts Cu's and Ag's filled d levels too high, so such a compound's gap is typically 0.6 to 1.1 eV too narrow, and can close."], "structure": {"cell": {"a": 8.503, "b": 8.535, "c": 6.848, "beta": 125.71}, "sites": [["Ag", "4a", 0, 0.1505, 0], ["Al", "4a", 0.0387, 0.3913, 0.498], ["Te", "4a", 0.1625, 0.1333, 0.746], ["S", "4a", 0.1348, 0.3997, 0.2505]], "relaxed_in": "r²SCAN+rVV10", "starting_structure": "a calculated one from the Open Quantum Materials Database"}, "values": {"electron_mass_mₑ": 0.19, "electron_masses_by_direction_mₑ": {"at 26° from the normal to the ab plane": 0.18, "at 26° from a": 0.2, "along b": 0.2}, "electron_density_of_states_mass_mₑ": 0.18, "effective_density_of_conduction_states_at_300_K_per_cm3": 2e+18, "conduction_bottom_at": "Γ", "distance_to_the_next_conduction_band_eV": 0.39, "hole_mass_mₑ": 0.67, "hole_masses_by_direction_mₑ": {"at 19° from the normal to the bc plane": 0.34, "along b": 1.2, "at 19° from c": 1.6}, "hole_density_of_states_mass_mₑ": 0.85, "effective_density_of_valence_states_at_300_K_per_cm3": 2e+19, "valence_top_at": "Γ", "distance_to_the_next_valence_band_eV": 0.33}, "ground_state": {"method": "r²SCAN+rVV10", "program": "dft", "energy_above_hull_meV_per_atom": 61, "magnetic_order": "none"}, "run_times": {"this_property": ["r²SCAN+rVV10 single point with band energies, 5 runs (8 atoms, 48 k-points): from 7 s (bands at 88 k-points) to 19 s (bands at 320 k-points) on 16 vCPUs, summing to 70 s.", "BoltzTraP2, band interpolation and Boltzmann transport (8 atoms, 5 bands, 613 irreducible k-points): 7 s on 4 vCPUs (AMD EPYC).", "Together these used 19 vCPU-minutes."]}}